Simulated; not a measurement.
{"formula": "Mg6Pt2Sn", "space_group": "Immm", "property": "electric field gradients and quadrupole couplings", "method": {"name": "r²SCAN", "program": "dft", "known_error": "These runs use's own PAW data, which differ from the ground state's."}, "notes": ["The gradients are for atoms at rest. Vzz is the tensor's principal value of largest size. A coupling is the size of eQVzz/h, for the isotope's tabulated quadrupole moment Q (Stone, IAEA, INDC(NDS)-0833, 2021). A site's number counts its element's sites in the structure's order.", "Spin–orbit coupling is left out, which can move the gradients at and beside Pt and Sn. In our tests it moved some heavy elements' by next to nothing, and Bi's in Bi₂Se₃ by over half."], "caution": "Some of these results are doubtful; see the notes after them.", "structure": {"cell": {"a": 8.63, "b": 8.504, "c": 10.08}, "sites": [["Mg", "8l", 0, 0.2899, 0.2484], ["Mg", "8m", 0.1849, 0, 0.1557], ["Mg", "8n", 0.3006, 0.3139, 0], ["Pt", "4g", 0, 0.1844, 0], ["Pt", "4i", 0, 0, 0.3614], ["Sn", "2b", 0, 0.5, 0.5], ["Sn", "2d", 0.5, 0, 0.5]], "relaxed_in": "r²SCAN", "starting_structure": "a calculated one from the Alexandria database"}, "values": {"sites": {"Mg1": {"Vzz_1e21_V_per_m2": 1.81, "asymmetry": 0.23, "isotope": "25Mg", "quadrupole_coupling_size_MHz": 8.69, "highest_NQR_line_MHz": 2.58}, "Mg2": {"Vzz_1e21_V_per_m2": -0.75, "asymmetry": 0.11, "isotope": "25Mg", "quadrupole_coupling_size_MHz": 3.62, "highest_NQR_line_MHz": 1.08}, "Mg3": {"Vzz_1e21_V_per_m2": -2.45, "asymmetry": 0.13, "isotope": "25Mg", "quadrupole_coupling_size_MHz": 11.8, "highest_NQR_line_MHz": 3.52}, "Pt1": {"Vzz_1e21_V_per_m2": 13.0, "asymmetry": 0.49, "Vzz_axis": "along c"}, "Pt2": {"Vzz_1e21_V_per_m2": 7.81, "asymmetry": 0.92, "Vzz_axis": "along a"}, "Sn1": {"Vzz_1e21_V_per_m2": 2.64, "asymmetry": 0.96}, "Sn2": {"Vzz_1e21_V_per_m2": -11.3, "asymmetry": 0.71}}}, "ground_state": {"method": "r²SCAN", "program": "dft", "energy_above_hull_meV_per_atom": 75, "magnetic_order": "none"}, "notes_on_the_results": {"notes": ["At Pt2, a coarser mesh of k-points changes the gradient by 6%.", "By Löwdin's projections in the DFT code, Pt1's d orbitals hold 9.46 electrons, and dxy + dx²−y² − (dxz + dyz)/2 − dz² is −0.09, with z along the axis of Vzz; Pt2's d orbitals hold 9.54 electrons, and dxy + dx²−y² − (dxz + dyz)/2 − dz² is −0.04, with z along the axis of Vzz. These counts move charge from anions to cations, so they compare only between sites with like neighbours, and to about 0.03 electron. A positive imbalance makes Vzz more positive, but uneven p orbitals, which aren't counted, often outweigh it.", "The gradient at Pt1 and Pt2 is what is left of large parts that cancel.", "At Mg1, Mg2, Mg3, Sn1 and Sn2, a coarser mesh of k-points may change the gradient by up to a quarter, or by 0.04 × 10²¹ V/m² where it is small.", "We haven't compared a gradient at Pt1 and Pt2 with measurement, so the known error doesn't cover it.", "Where the asymmetry is near 1, Vzz's sign and axis say little."]}, "run_times": {"this_property": ["r²SCAN single point with electric field gradients (18 atoms, 8×8×8 k-mesh): 2.2 min on 4 vCPUs (Intel Xeon).", "r²SCAN single point with electric field gradients on a coarser k-mesh as a check (18 atoms, 256 k-points): 71 s on 4 vCPUs (Intel Xeon).", "r²SCAN single point (18 atoms, 256 k-points): 36 s on 16 vCPUs (Intel Xeon).", "Together these used 23 vCPU-minutes."]}}